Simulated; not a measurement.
{"material": "amorphous SiO₂/largely crystalline HfO₂ with an oxide layer of 75% V and 25% W", "family": "dipole layers between amorphous silica and largely crystalline hafnia", "design": {"dopant": "W", "codopant": "V", "share": 75}, "added_cations_1e14_per_cm2": {"V": 5.44, "W": 1.81}, "method": "Learned potentials made this structure. NEP89 quenched the two films, and PET-MAD relaxed them, and then, with every mass set to 25 u, melted the middle of the stack at 5000 K, held it at 3200 K for 4.5 ps, cooled it to 1400 K in 9 ps and then to 100 K, and relaxed it. r²SCAN at 500 eV (PAW, Γ point, dipole correction) then relaxed it for up to 12 steps, towards 0.12 eV/Å. Atoms tagged 0 stayed where the potentials put them, and those tagged 2 moved as one body. The undoped stacks' and crystalline oxides' values were calculated beforehand in the DFT code, with the same PAW files. A threshold shift is the vacuum step of a blank, which is the same stack with a layer of HfO₂, less this stack's.", "check_against_measurements": "This method missed its check: for six elements, differences between mean shifts were 0.32 V off, where 0.25 was allowed and predicting no change gives 0.44. That supports a large change's direction, and not its size. The other quantities are unchecked. No measured shift was compared for V. No measured shift was compared for W.", "limits": "There is no silicon channel, gate metal or fixed charge, and the layer was put at the interface by hand. The potentials have no explicit long-range electrostatics. PET-MAD's energies favour large dipoles more than r²SCAN's do, so it probably exaggerates differences between layers. The slab's free faces can set its gap. The melt's height is fixed by an assumed volume for each oxide, which the added thickness mostly repeats.", "note": "This is one small glass. Its step scatters from glass to glass by 0.6 to 1.2 V, depending on the layer, so only the mean of many is a prediction. A state's shares are as the DFT code divides it among the atoms, and another division would give other shares.", "zero_of_the_shifts": "The blank only adds HfO₂ to HfO₂, which should shift nothing, yet its vacuum step lies 0.26 ± 0.05 V from that of the stack with no layer, for an unknown cause. So the zero of these shifts is unsure by about that much, and those from the blank were mostly more negative than the measured ones. This layer's mean shift is negative from the blank and positive from the stack with no layer, so the calculation doesn't show which way it moves a threshold.", "threshold_shift_of_all_cells_V": {"mean": -0.19, "standard_error": 0.072, "cells": 119, "mean_from_the_stack_with_no_layer": 0.081}, "r2SCAN": {"vacuum_step_hafnia_less_silica_eV": -1.909, "slab_gap_eV": 1.62, "highest_filled_state_shares": {"O": 0.95, "Si": 0.04, "Hf": 0.0, "W": 0.0, "V": 0.01}, "lowest_empty_state_shares": {"O": 0.23, "Si": 0.0, "Hf": 0.03, "W": 0.0, "V": 0.74}, "threshold_shift_V": -0.014, "largest_force_left_eV_per_angstrom": 0.118, "dopants": {"V": {"effective_coordination_number": 4.11, "oxygen_bond_angstrom": 1.736, "share_of_its_oxygens_on_Si": 0.35, "share_of_its_oxygens_on_Hf": 0.57}, "W": {"effective_coordination_number": 4.31, "oxygen_bond_angstrom": 1.835, "share_of_its_oxygens_on_Si": 0.0, "share_of_its_oxygens_on_Hf": 0.82}}, "Si_O_Si_bridges": 42, "oxygens_on_one_Si": 13, "O_O_bonds": 0}, "structure_from_the_learned_potentials": {"cell_angstrom": [10.5, 10.5, 30.0], "elements": "O O O O O Si O Si O O O O Si O Si O Si O Si O O O O Si O Si Si Si O Si O O O Si O Si Si O Si Si O O Si O O Si O Si O O O O O O O Si Si O O O O Si O O O O O O Si O O Si O O O O Hf O Hf Hf Hf Hf O O O O O O O Hf O O O O O O Hf O Hf Hf O O O O O O Hf O O O O Hf O Hf O O O Hf O Hf O O O O Hf O O O O O Hf Hf Hf O O Hf Hf O O Hf O Hf Hf Hf W O V O O O V O V V O O O O O O O O O O O O O O O O V W V", "tags": "11101000101010011001111111101001000111111101001000110011101000000100001011211122222121222121112122121111212211212121222222112212221211111211211211111111111111111111111111111", "positions_angstrom": [[3.329, 2.163, 9.653], [2.375, 7.806, 9.93], [5.093, 6.135, 11.146], [7.817, 4.798, 7.96], [9.21, 3.93, 12.666], [1.522, 1.25, 6.21], [5.402, 3.393, 7.703], [4.64, 0.647, 6.341], [4.35, 1.448, 12.875], [2.52, 8.545, 5.39], [4.011, 4.732, 9.669], [1.077, 5.396, 6.69], [4.169, 0.821, 9.323], [9.558, 6.74, 7.922], [8.636, 4.002, 6.804], [9.396, 1.159, 9.339], [2.312, 8.205, 11.51], [3.071, 0.876, 6.096], [10.462, 2.067, 8.563], [3.554, 9.142, 11.863], [0.798, 8.665, 11.907], [7.373, 6.678, 9.564], [1.91, 1.562, 11.829], [9.089, 5.334, 11.858], [9.256, 1.419, 12.181], [10.244, 8.043, 13.0], [2.726, 1.368, 13.214], [1.106, 8.886, 6.107], [7.522, 5.703, 11.982], [4.436, 5.568, 5.708], [0.708, 10.421, 5.647], [0.78, 2.843, 9.781], [4.964, 9.688, 5.707], [10.241, 6.297, 6.502], [1.336, 2.779, 5.604], [7.531, 9.282, 12.079], [4.18, 4.746, 11.303], [6.505, 10.269, 12.858], [2.14, 2.687, 10.653], [8.606, 1.026, 10.732], [2.476, 6.863, 12.512], [9.415, 5.247, 10.227], [2.011, 4.146, 6.236], [8.14, 9.994, 10.759], [1.316, 8.785, 7.734], [4.153, 4.334, 8.188], [8.73, 2.217, 14.779], [5.995, 3.208, 6.179], [0.04, 7.7, 5.724], [4.352, 5.691, 7.329], [10.007, 6.465, 12.599], [8.795, 8.772, 12.948], [7.597, 3.036, 6.073], [9.241, 5.176, 5.835], [3.026, 10.192, 9.283], [8.596, 2.526, 13.214], [6.609, 6.622, 11.008], [9.753, 3.099, 7.545], [6.552, 8.108, 11.612], [5.626, 4.54, 5.314], [3.855, 8.33, 7.628], [4.02, 8.399, 5.999], [4.667, 7.1, 5.262], [5.421, 1.825, 5.575], [1.115, 1.322, 7.755], [5.211, 0.704, 10.558], [2.792, 3.655, 7.59], [5.012, 0.698, 7.925], [2.661, 8.774, 8.651], [3.067, 4.83, 5.194], [2.671, 3.997, 11.484], [8.626, 5.834, 8.89], [2.308, 0.282, 21.113], [2.914, 1.538, 16.761], [2.299, 2.046, 24.804], [4.251, 5.043, 13.095], [4.075, 9.567, 20.696], [0.145, 0.168, 18.993], [7.549, 8.444, 24.377], [2.297, 5.857, 23.282], [0.548, 8.445, 24.38], [0.549, 3.193, 24.379], [7.549, 6.97, 22.989], [5.927, 8.48, 20.746], [0.548, 9.695, 22.795], [2.597, 9.26, 16.74], [0.549, 1.722, 22.99], [5.8, 7.298, 24.803], [0.549, 4.445, 22.797], [6.09, 1.507, 19.332], [9.296, 9.738, 24.751], [6.417, 3.58, 16.139], [4.358, 0.217, 19.043], [2.134, 5.751, 20.905], [9.298, 2.046, 24.803], [9.362, 0.291, 21.177], [4.049, 8.443, 24.381], [7.548, 1.721, 22.989], [4.27, 10.416, 16.972], [5.798, 5.857, 23.281], [1.159, 3.714, 16.595], [0.113, 2.679, 20.083], [5.914, 5.72, 21.014], [2.746, 5.827, 15.286], [2.298, 7.297, 24.806], [9.242, 5.281, 21.234], [5.798, 0.608, 23.279], [9.298, 7.296, 24.805], [5.808, 0.488, 21.132], [7.81, 5.777, 19.168], [4.046, 4.443, 22.798], [7.435, 4.45, 20.615], [7.548, 9.694, 22.794], [4.594, 9.743, 13.461], [4.046, 9.693, 22.796], [0.992, 7.992, 19.094], [2.296, 9.738, 24.754], [2.298, 0.608, 23.28], [0.549, 6.971, 22.99], [9.298, 0.609, 23.278], [5.798, 2.047, 24.804], [5.798, 4.489, 24.756], [9.118, 2.138, 17.755], [7.889, 2.502, 20.218], [7.548, 3.193, 24.38], [4.049, 1.721, 22.991], [5.252, 3.43, 11.386], [4.048, 6.97, 22.993], [7.546, 4.444, 22.796], [2.295, 4.488, 24.756], [7.716, 9.438, 20.699], [9.299, 5.858, 23.281], [5.982, 6.912, 19.359], [9.395, 8.239, 20.573], [3.985, 7.746, 19.388], [0.72, 9.224, 16.198], [0.466, 4.533, 20.634], [9.298, 4.487, 24.753], [2.352, 8.317, 21.047], [9.479, 7.13, 18.865], [5.799, 9.739, 24.753], [0.695, 9.589, 20.68], [6.851, 1.701, 15.476], [4.048, 3.193, 24.381], [9.405, 1.503, 19.312], [9.537, 8.576, 17.315], [3.52, 6.384, 13.799], [5.841, 3.539, 19.157], [7.537, 7.665, 15.667], [0.044, 5.452, 18.993], [2.386, 7.058, 19.684], [3.896, 3.912, 17.096], [1.605, 2.112, 15.943], [5.432, 4.186, 17.448], [5.486, 5.896, 17.694], [2.119, 2.454, 14.303], [7.318, 2.038, 10.743], [0.555, 0.734, 15.979], [6.896, 2.345, 13.256], [7.75, 0.25, 19.137], [2.554, 5.974, 18.216], [5.901, 1.365, 17.36], [5.744, 8.988, 17.23], [0.599, 6.469, 16.594], [5.212, 0.317, 15.184], [2.711, 10.452, 13.983], [7.854, 10.437, 16.031], [4.495, 7.75, 14.11], [7.562, 8.158, 18.762], [0.355, 8.35, 14.485], [5.844, 1.927, 11.728], [7.549, 8.878, 16.85], [1.807, 5.405, 16.725]]}, "structure_after_r2SCAN": {"cell_angstrom": [10.5, 10.5, 30.0], "elements": "O O O O O Si O Si O O O O Si O Si O Si O Si O O O O Si O Si Si Si O Si O O O Si O Si Si O Si Si O O Si O O Si O Si O O O O O O O Si Si O O O O Si O O O O O O Si O O Si O O O O Hf O Hf Hf Hf Hf O O O O O O O Hf O O O O O O Hf O Hf Hf O O O O O O Hf O O O O Hf O Hf O O O Hf O Hf O O O O Hf O O O O O Hf Hf Hf O O Hf Hf O O Hf O Hf Hf Hf W O V O O O V O V V O O O O O O O O O O O O O O O O V W V", "tags": "11101000101010011001111111101001000111111101001000110011101000000100001011211122222121222121112122121111212211212121222222112212221211111211211211111111111111111111111111111", "positions_angstrom": [[3.386, 2.142, 9.611], [2.379, 7.672, 9.812], [5.202, 6.036, 11.209], [7.817, 4.798, 7.96], [9.366, 3.817, 12.573], [1.522, 1.25, 6.21], [5.402, 3.393, 7.703], [4.64, 0.647, 6.341], [4.626, 1.274, 12.829], [2.52, 8.545, 5.39], [4.004, 4.791, 9.659], [1.077, 5.396, 6.69], [4.187, 0.766, 9.32], [9.558, 6.74, 7.922], [8.636, 4.002, 6.804], [9.412, 1.014, 9.154], [2.418, 7.983, 11.396], [3.071, 0.876, 6.096], [10.462, 2.067, 8.563], [3.741, 8.828, 11.658], [0.963, 8.533, 11.861], [7.427, 6.699, 9.646], [2.104, 1.423, 11.787], [9.21, 5.244, 11.816], [9.376, 1.33, 11.892], [10.451, 7.875, 12.959], [2.997, 1.144, 13.105], [1.106, 8.886, 6.107], [7.666, 5.679, 12.03], [4.436, 5.568, 5.708], [0.708, 10.421, 5.647], [0.777, 2.741, 9.84], [4.964, 9.688, 5.707], [10.241, 6.297, 6.502], [1.336, 2.779, 5.604], [7.747, 9.191, 12.108], [4.23, 4.664, 11.274], [6.845, 10.224, 12.977], [2.192, 2.597, 10.639], [8.628, 0.864, 10.533], [2.555, 6.613, 12.357], [9.448, 5.19, 10.177], [2.011, 4.146, 6.236], [8.201, 9.822, 10.688], [1.316, 8.785, 7.734], [4.153, 4.334, 8.188], [8.918, 1.801, 14.481], [5.995, 3.208, 6.179], [0.04, 7.7, 5.724], [4.352, 5.691, 7.329], [10.189, 6.316, 12.544], [9.022, 8.635, 12.892], [7.597, 3.036, 6.073], [9.241, 5.176, 5.835], [3.01, 10.168, 9.328], [8.77, 2.373, 13.0], [6.691, 6.58, 11.102], [9.753, 3.099, 7.545], [6.601, 8.065, 11.811], [5.626, 4.54, 5.314], [3.855, 8.33, 7.628], [4.02, 8.399, 5.999], [4.667, 7.1, 5.262], [5.421, 1.825, 5.575], [1.115, 1.322, 7.755], [5.236, 0.552, 10.54], [2.792, 3.655, 7.59], [5.012, 0.698, 7.925], [2.661, 8.774, 8.651], [3.067, 4.83, 5.194], [2.723, 3.904, 11.457], [8.626, 5.834, 8.89], [2.833, -0.382, 20.738], [3.252, 1.044, 16.7], [2.868, 1.38, 24.433], [4.329, 4.842, 13.068], [4.633, 8.947, 20.358], [0.655, -0.437, 18.536], [8.118, 7.777, 24.006], [2.866, 5.191, 22.911], [1.117, 7.778, 24.008], [1.118, 2.527, 24.008], [8.118, 6.304, 22.618], [6.433, 7.818, 20.443], [1.117, 9.029, 22.424], [2.89, 8.81, 16.593], [1.118, 1.056, 22.618], [6.368, 6.632, 24.432], [1.118, 3.779, 22.425], [6.612, 0.918, 18.976], [9.865, 9.071, 24.379], [6.622, 3.018, 15.706], [4.847, -0.294, 18.8], [2.716, 5.099, 20.516], [9.866, 1.38, 24.432], [9.912, -0.337, 20.78], [4.618, 7.777, 24.009], [8.116, 1.054, 22.618], [4.586, 9.867, 16.78], [6.366, 5.191, 22.91], [1.444, 3.28, 16.547], [0.67, 2.037, 19.707], [6.473, 5.068, 20.673], [2.625, 5.495, 15.117], [2.867, 6.63, 24.434], [9.821, 4.63, 20.849], [6.366, -0.058, 22.908], [9.867, 6.63, 24.433], [6.397, -0.18, 20.771], [8.35, 5.16, 18.8], [4.615, 3.777, 22.427], [7.994, 3.82, 20.24], [8.117, 9.028, 22.422], [4.833, 9.438, 13.18], [4.615, 9.027, 22.425], [1.473, 7.434, 18.817], [2.865, 9.072, 24.382], [2.866, -0.058, 22.909], [1.117, 6.305, 22.619], [9.867, -0.058, 22.907], [6.367, 1.381, 24.433], [6.366, 3.823, 24.384], [9.594, 1.618, 17.44], [8.441, 1.856, 19.903], [8.117, 2.526, 24.008], [4.617, 1.055, 22.619], [5.318, 3.355, 11.233], [4.617, 6.304, 22.622], [8.115, 3.778, 22.425], [2.864, 3.822, 24.385], [8.207, 8.808, 20.313], [9.867, 5.191, 22.909], [6.477, 6.261, 19.031], [9.886, 7.635, 20.19], [4.477, 7.171, 19.052], [1.008, 9.0, 16.128], [1.04, 3.881, 20.271], [9.866, 3.82, 24.382], [2.85, 7.662, 20.776], [9.953, 6.511, 18.433], [6.368, 9.072, 24.381], [1.175, 8.977, 20.299], [7.059, 1.124, 15.046], [4.617, 2.526, 24.009], [9.917, 0.906, 18.95], [9.856, 8.237, 17.116], [3.511, 6.15, 13.728], [6.429, 2.95, 18.856], [7.94, 7.157, 15.438], [0.633, 4.829, 18.641], [2.89, 6.512, 19.425], [4.272, 3.299, 17.01], [2.015, 1.751, 15.867], [5.836, 3.55, 17.152], [5.932, 5.27, 17.405], [2.535, 2.208, 14.273], [7.346, 1.876, 10.489], [0.884, 0.469, 15.738], [7.076, 2.288, 12.986], [8.252, -0.363, 18.729], [2.928, 5.573, 17.79], [6.308, 0.87, 17.036], [6.13, 8.486, 17.009], [0.511, 6.084, 16.547], [5.354, -0.212, 14.995], [2.97, 10.169, 13.733], [8.14, 9.933, 15.665], [4.474, 7.517, 14.025], [7.996, 7.538, 18.452], [0.597, 8.116, 14.428], [5.95, 1.877, 11.582], [7.928, 8.41, 16.583], [1.81, 5.039, 16.63]]}, "run_times": ["melt and quench of 2 cells with the learned potential PET-MAD, 64 runs (173 atoms): 3,516 to 6,441 s each on 4 vCPUs (AMD EPYC).", "r²SCAN relaxation, 128 runs (173 atoms): 107 to 1,546 s each on 16 vCPUs (AMD EPYC, Intel Xeon).", "HSE06 single point, 4 runs (173 atoms): 647 to 3,188 s each on 16 vCPUs (AMD EPYC, Intel Xeon)."]}